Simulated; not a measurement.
{"formula": "CoTa2O6", "space_group": "P4_2/mnm", "property": "band gap and magnetic moments under pressure", "method": {"name": "r²SCAN+U (U = 2.3 eV on Co), from cells of slightly less and more volume with the shape and atoms relaxed, at 0 K", "program": "dft", "known_error": "In our tests of r²SCAN on nine mostly stiff crystals without moments, the gap's dE/d ln V was on average 1.0 eV from the measured one and its dE/dP 7 meV per GPa, though a soft crystal's error per GPa can be many times that, and those tests say nothing of a magnet's slopes."}, "notes": ["The slopes leave out spin–orbit coupling, which can change them.", "The remaining notes are on the crystal's structure and ground state.", "In our tests on oxides, the gap in r²SCAN with a U missed measured ones by 0.5 eV on average, and was about as often too wide as too narrow.", "r²SCAN+U can choose the wrong magnetic order, or give one to a crystal that really has none."], "structure": {"cell": {"a": 4.749, "c": 9.162}, "sites": [["Co", "2a", 0, 0, 0], ["Ta", "4e", 0, 0, 0.331], ["O", "4f", 0.3114, 0.3114, 0], ["O", "8j", 0.2954, 0.2954, 0.3231]], "relaxed_in": "r²SCAN+U (U = 2.3 eV on Co)", "starting_structure": "a measured one from the Crystallography Open Database"}, "values": {"gap_slope_with_pressure_meV_per_GPa": -8.9, "gap_slope_with_log_volume_eV": 1.83, "least_direct_gap_slope_with_log_volume_eV": 1.1, "log_moment_slope_with_log_volume": 0.07, "hydrostatic_bulk_modulus_GPa": 206}, "ground_state": {"method": "r²SCAN+U", "program": "dft", "energy_above_hull_meV_per_atom": 0, "band_gap_eV": 3.14, "band_gap_with_spin_orbit_eV": 3.13, "magnetic_order": "antiferromagnetic"}, "notes_on_the_results": {"notes": ["With 2% less and more volume (steps of 0.02 in ln V), and the shape and atoms relaxed, in the same magnetic order, the pressure changes by +4.31 and −3.93 GPa, which is a bulk modulus of 206 GPa. Each 1% of volume changes a by 0.39% and c by 0.23%.", "The r²SCAN+U gap changes by −39 meV when squeezed and by +34 meV when stretched, so dE/d ln V is 1.83 eV and dE/dP is −8.9 meV per GPa.", "The least direct gap changes by −23 meV when squeezed and by +21 meV when stretched, so its dE/d ln V is 1.10 eV and its dE/dP is −5.4 meV per GPa.", "The integral of the spin density's size, which is 0.33 μB per atom, changes by −0.15% when squeezed and by +0.14% when stretched, so d ln m/d ln V is 0.07."]}, "run_times": {"this_property": ["r²SCAN+U relaxation in a fixed cell, 6 runs (36 atoms, 90 k-points, spin-polarised): from 46 s (2 steps) to 2.5 min (4 steps) on 16 vCPUs, summing to 9.6 min.", "r²SCAN+U single point with band energies, 3 runs (36 atoms, 90 k-points, bands at 55 k-points, spin-polarised): 72 to 77 s each on 16 vCPUs (AMD EPYC), summing to 3.8 min.", "Together these used 3.6 vCPU-hours."]}}